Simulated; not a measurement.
{"series": "A free film of monoclinic (P2₁/c) Hf0.5Zr0.5O2 with (-111) faces, 6 layers of cations thick, at its crystal's own lattice, with 2 × (H2O taken up) on each face of the cell, doped with 1 × (a dopant's neutral group) in the cell", "what_changes": "the dopant", "about": "These values are gathered from the members' own records, and the series may have further members that aren't given here. A pair of members is compared in the methods that have both. The methods disagree on it if two put it in opposite orders, each by more than any stated margin, and it's otherwise too close to tell if one is within that margin. Signs are counted likewise. A percentage is null where the mean size is within the margin. Agreement between methods doesn't show that they're right.", "quantities": [{"quantity": "the segregation energy from the middle to the top layer, in eV for each atom of the first-named dopant", "methods_and_checks": ["Single points, in VASP unless another code is named, on r²SCAN+rVV10 structures that the learned potential PET-MAD searched, at 0 K with static nuclei. One-shot HSE06 is HSE06's energy and levels on r²SCAN+rVV10's orbitals, without self-consistency. Each member is in the lowest form that was found to keep its phase and its dopants' depth, and their sites in those needn't be alike. r²SCAN+rVV10's segregation energies, against 4 estimated from annealed surfaces (Y in ZrO2 and Al2O3, Ca in MgO and Mg in Al2O3): 143% off on average (our mark is 50%), and 3 are too large in size; 4 of 4 have the right sign. This missed our marks. Their trends across dopants, and the solution energies, are unchecked. A search with twice the effort, from another seed, found a lower form, by over 0.05 eV a cell, in 3 of 35 of the dopants' depths that keep their phase. The largest gain was 1.05 eV a cell, or 70% of their mean solution energy."], "members": [{"member": "2 N for O and 1 O vacancy", "r²SCAN+rVV10": -2.077, "r²SCAN": -2.035, "PBEsol": -1.806, "LDA": -1.887, "one-shot HSE06": -1.901}, {"member": "1 Sr for Hf and 1 O vacancy", "r²SCAN+rVV10": -2.23, "r²SCAN": -2.147, "PBEsol": -1.963, "LDA": -2.099, "one-shot HSE06": -2.072}, {"member": "1 La for Hf and 1 interstitial H", "r²SCAN+rVV10": -1.47, "r²SCAN": -1.522, "PBEsol": -1.371, "LDA": -1.351, "one-shot HSE06": -1.578}, {"member": "2 Gd for Hf and 1 O vacancy", "r²SCAN+rVV10": -0.953, "r²SCAN": -0.934, "PBEsol": -0.867, "LDA": -0.884, "one-shot HSE06": -0.922}, {"member": "2 La for Hf and 1 O vacancy", "note": "Its record lists doubts.", "r²SCAN+rVV10": -1.135, "r²SCAN": -1.154, "PBEsol": -1.07, "LDA": -1.047, "one-shot HSE06": -1.186}, {"member": "2 Y for Hf and 1 O vacancy", "r²SCAN+rVV10": -0.928, "r²SCAN": -0.87, "PBEsol": -0.815, "LDA": -0.875, "one-shot HSE06": -0.842}, {"member": "1 Ge for Hf", "note": "Its record lists doubts.", "r²SCAN+rVV10": -0.666, "r²SCAN": -0.658, "PBEsol": -0.544, "LDA": -0.645, "one-shot HSE06": -0.674}, {"member": "1 Si for Hf", "note": "Its record lists doubts.", "r²SCAN+rVV10": -1.345, "r²SCAN": -1.253, "PBEsol": -1.343, "LDA": -1.571, "one-shot HSE06": -1.195}, {"member": "1 Ti for Hf", "r²SCAN+rVV10": -0.181, "r²SCAN": -0.166, "PBEsol": -0.155, "LDA": -0.154, "one-shot HSE06": -0.148}], "agreement": {"margin": 0.03, "all methods": {"on_each_member's_sign": {"agree": 9, "disagree": 0}, "on_each_pair's_order": {"agree": 33, "disagree": 1, "too_close_to_tell": 2}}, "r²SCAN against r²SCAN+rVV10": {"on_each_member's_sign": {"agree": 9, "disagree": 0}, "on_each_pair's_order": {"agree": 35, "disagree": 0, "too_close_to_tell": 1}, "mean_difference": 0.0273, "mean_absolute_difference_as_percent_of_the_mean_size": 3.5, "mean_absolute_difference_in_changes_between_members_as_percent_of_their_mean_size": 7.3}, "PBEsol against r²SCAN+rVV10": {"on_each_member's_sign": {"agree": 9, "disagree": 0}, "on_each_pair's_order": {"agree": 34, "disagree": 0, "too_close_to_tell": 2}, "mean_difference": 0.117, "mean_absolute_difference_as_percent_of_the_mean_size": 9.6, "mean_absolute_difference_in_changes_between_members_as_percent_of_their_mean_size": 14.0}, "LDA against r²SCAN+rVV10": {"on_each_member's_sign": {"agree": 9, "disagree": 0}, "on_each_pair's_order": {"agree": 34, "disagree": 1, "too_close_to_tell": 1}, "mean_difference": 0.0524, "mean_absolute_difference_as_percent_of_the_mean_size": 8.4, "mean_absolute_difference_in_changes_between_members_as_percent_of_their_mean_size": 15.9}, "one-shot HSE06 against r²SCAN+rVV10": {"on_each_member's_sign": {"agree": 9, "disagree": 0}, "on_each_pair's_order": {"agree": 34, "disagree": 0, "too_close_to_tell": 2}, "mean_difference": 0.0519, "mean_absolute_difference_as_percent_of_the_mean_size": 7.3, "mean_absolute_difference_in_changes_between_members_as_percent_of_their_mean_size": 15.3}}}, {"quantity": "the segregation energy from the middle to the second layer, in eV for each atom of the first-named dopant", "methods_and_checks": ["Single points, in VASP unless another code is named, on r²SCAN+rVV10 structures that the learned potential PET-MAD searched, at 0 K with static nuclei. One-shot HSE06 is HSE06's energy and levels on r²SCAN+rVV10's orbitals, without self-consistency. Each member is in the lowest form that was found to keep its phase and its dopants' depth, and their sites in those needn't be alike. r²SCAN+rVV10's segregation energies, against 4 estimated from annealed surfaces (Y in ZrO2 and Al2O3, Ca in MgO and Mg in Al2O3): 143% off on average (our mark is 50%), and 3 are too large in size; 4 of 4 have the right sign. This missed our marks. Their trends across dopants, and the solution energies, are unchecked. A search with twice the effort, from another seed, found a lower form, by over 0.05 eV a cell, in 3 of 35 of the dopants' depths that keep their phase. The largest gain was 1.05 eV a cell, or 70% of their mean solution energy."], "members": [{"member": "2 N for O and 1 O vacancy", "r²SCAN+rVV10": -0.046, "r²SCAN": -0.038, "PBEsol": -0.051, "LDA": -0.063, "one-shot HSE06": -0.026}, {"member": "1 Sr for Hf and 1 O vacancy", "r²SCAN+rVV10": -0.188, "r²SCAN": -0.146, "PBEsol": -0.214, "LDA": -0.303, "one-shot HSE06": -0.173}, {"member": "1 La for Hf and 1 interstitial H", "r²SCAN+rVV10": 0.01, "r²SCAN": -0.038, "PBEsol": -0.084, "LDA": -0.132, "one-shot HSE06": -0.146}, {"member": "2 Gd for Hf and 1 O vacancy", "r²SCAN+rVV10": -0.252, "r²SCAN": -0.253, "PBEsol": -0.257, "LDA": -0.277, "one-shot HSE06": -0.253}, {"member": "2 La for Hf and 1 O vacancy", "note": "Its record lists doubts.", "r²SCAN+rVV10": -0.146, "r²SCAN": -0.167, "PBEsol": -0.193, "LDA": -0.211, "one-shot HSE06": -0.226}, {"member": "2 Y for Hf and 1 O vacancy", "r²SCAN+rVV10": -0.193, "r²SCAN": -0.158, "PBEsol": -0.155, "LDA": -0.216, "one-shot HSE06": -0.147}, {"member": "1 Ge for Hf", "note": "Its record lists doubts.", "r²SCAN+rVV10": -0.138, "r²SCAN": -0.132, "PBEsol": -0.124, "LDA": -0.124, "one-shot HSE06": -0.121}, {"member": "1 Si for Hf", "note": "Its record lists doubts.", "r²SCAN+rVV10": -0.386, "r²SCAN": -0.363, "PBEsol": -0.352, "LDA": -0.463, "one-shot HSE06": -0.387}, {"member": "1 Ti for Hf", "r²SCAN+rVV10": -0.016, "r²SCAN": 0.001, "PBEsol": -0.004, "LDA": -0.031, "one-shot HSE06": 0.004}], "agreement": {"margin": 0.03, "all methods": {"on_each_member's_sign": {"agree": 6, "disagree": 0, "too_close_to_tell": 3}, "on_each_pair's_order": {"agree": 22, "disagree": 3, "too_close_to_tell": 11}}, "r²SCAN against r²SCAN+rVV10": {"on_each_member's_sign": {"agree": 7, "disagree": 0, "too_close_to_tell": 2}, "on_each_pair's_order": {"agree": 27, "disagree": 0, "too_close_to_tell": 9}, "mean_difference": 0.00678, "mean_absolute_difference_as_percent_of_the_mean_size": 14.6, "mean_absolute_difference_in_changes_between_members_as_percent_of_their_mean_size": 22.3}, "PBEsol against r²SCAN+rVV10": {"on_each_member's_sign": {"agree": 7, "disagree": 0, "too_close_to_tell": 2}, "on_each_pair's_order": {"agree": 29, "disagree": 2, "too_close_to_tell": 5}, "mean_difference": -0.00878, "mean_absolute_difference_as_percent_of_the_mean_size": 20.0, "mean_absolute_difference_in_changes_between_members_as_percent_of_their_mean_size": 32.9}, "LDA against r²SCAN+rVV10": {"on_each_member's_sign": {"agree": 7, "disagree": 0, "too_close_to_tell": 2}, "on_each_pair's_order": {"agree": 28, "disagree": 1, "too_close_to_tell": 7}, "mean_difference": -0.0517, "mean_absolute_difference_as_percent_of_the_mean_size": 35.9, "mean_absolute_difference_in_changes_between_members_as_percent_of_their_mean_size": 41.2}, "one-shot HSE06 against r²SCAN+rVV10": {"on_each_member's_sign": {"agree": 6, "disagree": 0, "too_close_to_tell": 3}, "on_each_pair's_order": {"agree": 24, "disagree": 3, "too_close_to_tell": 9}, "mean_difference": -0.0133, "mean_absolute_difference_as_percent_of_the_mean_size": 25.9, "mean_absolute_difference_in_changes_between_members_as_percent_of_their_mean_size": 44.3}}}, {"quantity": "the segregation energy from the second to the top layer, in eV for each atom of the first-named dopant", "methods_and_checks": ["Single points, in VASP unless another code is named, on r²SCAN+rVV10 structures that the learned potential PET-MAD searched, at 0 K with static nuclei. One-shot HSE06 is HSE06's energy and levels on r²SCAN+rVV10's orbitals, without self-consistency. Each member is in the lowest form that was found to keep its phase and its dopants' depth, and their sites in those needn't be alike. r²SCAN+rVV10's segregation energies, against 4 estimated from annealed surfaces (Y in ZrO2 and Al2O3, Ca in MgO and Mg in Al2O3): 143% off on average (our mark is 50%), and 3 are too large in size; 4 of 4 have the right sign. This missed our marks. Their trends across dopants, and the solution energies, are unchecked. A search with twice the effort, from another seed, found a lower form, by over 0.05 eV a cell, in 3 of 35 of the dopants' depths that keep their phase. The largest gain was 1.05 eV a cell, or 70% of their mean solution energy."], "members": [{"member": "2 N for O and 1 O vacancy", "r²SCAN+rVV10": -2.032, "r²SCAN": -1.997, "PBEsol": -1.755, "LDA": -1.824, "one-shot HSE06": -1.876}, {"member": "1 Sr for Hf and 1 O vacancy", "r²SCAN+rVV10": -2.043, "r²SCAN": -2.001, "PBEsol": -1.75, "LDA": -1.796, "one-shot HSE06": -1.9}, {"member": "1 La for Hf and 1 interstitial H", "r²SCAN+rVV10": -1.48, "r²SCAN": -1.485, "PBEsol": -1.287, "LDA": -1.22, "one-shot HSE06": -1.431}, {"member": "2 Gd for Hf and 1 O vacancy", "r²SCAN+rVV10": -0.701, "r²SCAN": -0.681, "PBEsol": -0.61, "LDA": -0.608, "one-shot HSE06": -0.67}, {"member": "2 La for Hf and 1 O vacancy", "note": "Its record lists doubts.", "r²SCAN+rVV10": -0.989, "r²SCAN": -0.987, "PBEsol": -0.877, "LDA": -0.837, "one-shot HSE06": -0.959}, {"member": "2 Y for Hf and 1 O vacancy", "r²SCAN+rVV10": -0.734, "r²SCAN": -0.712, "PBEsol": -0.66, "LDA": -0.659, "one-shot HSE06": -0.695}, {"member": "1 Ge for Hf", "note": "Its record lists doubts.", "r²SCAN+rVV10": -0.529, "r²SCAN": -0.525, "PBEsol": -0.42, "LDA": -0.521, "one-shot HSE06": -0.553}, {"member": "1 Si for Hf", "note": "Its record lists doubts.", "r²SCAN+rVV10": -0.959, "r²SCAN": -0.89, "PBEsol": -0.991, "LDA": -1.108, "one-shot HSE06": -0.808}, {"member": "1 Ti for Hf", "r²SCAN+rVV10": -0.164, "r²SCAN": -0.167, "PBEsol": -0.151, "LDA": -0.123, "one-shot HSE06": -0.152}], "agreement": {"margin": 0.03, "all methods": {"on_each_member's_sign": {"agree": 9, "disagree": 0}, "on_each_pair's_order": {"agree": 33, "disagree": 1, "too_close_to_tell": 2}}, "r²SCAN against r²SCAN+rVV10": {"on_each_member's_sign": {"agree": 9, "disagree": 0}, "on_each_pair's_order": {"agree": 34, "disagree": 0, "too_close_to_tell": 2}, "mean_difference": 0.0207, "mean_absolute_difference_as_percent_of_the_mean_size": 2.1, "mean_absolute_difference_in_changes_between_members_as_percent_of_their_mean_size": 3.7}, "PBEsol against r²SCAN+rVV10": {"on_each_member's_sign": {"agree": 9, "disagree": 0}, "on_each_pair's_order": {"agree": 34, "disagree": 0, "too_close_to_tell": 2}, "mean_difference": 0.126, "mean_absolute_difference_as_percent_of_the_mean_size": 12.4, "mean_absolute_difference_in_changes_between_members_as_percent_of_their_mean_size": 17.0}, "LDA against r²SCAN+rVV10": {"on_each_member's_sign": {"agree": 9, "disagree": 0}, "on_each_pair's_order": {"agree": 34, "disagree": 0, "too_close_to_tell": 2}, "mean_difference": 0.104, "mean_absolute_difference_as_percent_of_the_mean_size": 12.8, "mean_absolute_difference_in_changes_between_members_as_percent_of_their_mean_size": 20.0}, "one-shot HSE06 against r²SCAN+rVV10": {"on_each_member's_sign": {"agree": 9, "disagree": 0}, "on_each_pair's_order": {"agree": 33, "disagree": 0, "too_close_to_tell": 3}, "mean_difference": 0.0652, "mean_absolute_difference_as_percent_of_the_mean_size": 6.6, "mean_absolute_difference_in_changes_between_members_as_percent_of_their_mean_size": 10.0}}}, {"quantity": "the change in the top's vacuum level over the bottom's, with the dopants in the top layer, in eV", "methods_and_checks": ["Single points, in VASP unless another code is named, on r²SCAN+rVV10 structures that the learned potential PET-MAD searched, at 0 K with static nuclei. One-shot HSE06 is HSE06's energy and levels on r²SCAN+rVV10's orbitals, without self-consistency. Each member is in the lowest form that was found to keep its phase and its dopants' depth, and their sites in those needn't be alike. It hasn't been checked against measurements. A search with twice the effort, from another seed, found a lower form, by over 0.05 eV a cell, in 3 of 35 of the dopants' depths that keep their phase. The largest gain was 1.05 eV a cell, or 70% of their mean solution energy. With hydrogen on the faces, the levels depend on which of several nearly tied arrangements is lowest. In 33 of our first 94 watered films with several forms, those within 0.1 eV of each other differed by over 0.5 eV in the vacuum's step, and by up to 1.9 eV, or 30% of an ionisation energy. A doped film often has several nearly tied forms, and which is lowest can change the vacuum's step by 1 eV, or as much as its whole size."], "members": [{"member": "2 N for O and 1 O vacancy", "r²SCAN+rVV10": -0.85, "r²SCAN": -0.85, "PBEsol": -0.83, "LDA": -0.85}, {"member": "1 Sr for Hf and 1 O vacancy", "r²SCAN+rVV10": -0.76, "r²SCAN": -0.77, "PBEsol": -0.75, "LDA": -0.74}, {"member": "1 La for Hf and 1 interstitial H", "r²SCAN+rVV10": -0.22, "r²SCAN": -0.22, "PBEsol": -0.2, "LDA": -0.2}, {"member": "2 Gd for Hf and 1 O vacancy", "r²SCAN+rVV10": -1.51, "r²SCAN": -1.52, "PBEsol": -1.47, "LDA": -1.47}, {"member": "2 La for Hf and 1 O vacancy", "note": "Its record lists doubts.", "r²SCAN+rVV10": -0.36, "r²SCAN": -0.37, "PBEsol": -0.34, "LDA": -0.3}, {"member": "2 Y for Hf and 1 O vacancy", "r²SCAN+rVV10": -1.48, "r²SCAN": -1.48, "PBEsol": -1.43, "LDA": -1.44}, {"member": "1 Ge for Hf", "note": "Its record lists doubts.", "r²SCAN+rVV10": -0.43, "r²SCAN": -0.43, "PBEsol": -0.45, "LDA": -0.48}, {"member": "1 Si for Hf", "note": "Its record lists doubts.", "r²SCAN+rVV10": -0.3, "r²SCAN": -0.3, "PBEsol": -0.28, "LDA": -0.28}, {"member": "1 Ti for Hf", "r²SCAN+rVV10": 0.12, "r²SCAN": 0.12, "PBEsol": 0.11, "LDA": 0.11}], "agreement": {"margin": 0.05, "all methods": {"on_each_member's_sign": {"agree": 9, "disagree": 0}, "on_each_pair's_order": {"agree": 34, "disagree": 0, "too_close_to_tell": 2}}, "r²SCAN against r²SCAN+rVV10": {"on_each_member's_sign": {"agree": 9, "disagree": 0}, "on_each_pair's_order": {"agree": 35, "disagree": 0, "too_close_to_tell": 1}, "mean_difference": -0.00333, "mean_absolute_difference_as_percent_of_the_mean_size": 0.5, "mean_absolute_difference_in_changes_between_members_as_percent_of_their_mean_size": 0.8}, "PBEsol against r²SCAN+rVV10": {"on_each_member's_sign": {"agree": 9, "disagree": 0}, "on_each_pair's_order": {"agree": 35, "disagree": 0, "too_close_to_tell": 1}, "mean_difference": 0.0167, "mean_absolute_difference_as_percent_of_the_mean_size": 3.5, "mean_absolute_difference_in_changes_between_members_as_percent_of_their_mean_size": 3.8}, "LDA against r²SCAN+rVV10": {"on_each_member's_sign": {"agree": 9, "disagree": 0}, "on_each_pair's_order": {"agree": 34, "disagree": 0, "too_close_to_tell": 2}, "mean_difference": 0.0156, "mean_absolute_difference_as_percent_of_the_mean_size": 4.3, "mean_absolute_difference_in_changes_between_members_as_percent_of_their_mean_size": 5.7}}}, {"quantity": "the solution energy in the middle, against the dopants' and the host's own compounds, in eV for each atom of the first-named dopant", "methods_and_checks": ["Single points, in VASP unless another code is named, on r²SCAN+rVV10 structures that the learned potential PET-MAD searched, at 0 K with static nuclei. One-shot HSE06 is HSE06's energy and levels on r²SCAN+rVV10's orbitals, without self-consistency. Each member is in the lowest form that was found to keep its phase and its dopants' depth, and their sites in those needn't be alike. r²SCAN+rVV10's segregation energies, against 4 estimated from annealed surfaces (Y in ZrO2 and Al2O3, Ca in MgO and Mg in Al2O3): 143% off on average (our mark is 50%), and 3 are too large in size; 4 of 4 have the right sign. This missed our marks. Their trends across dopants, and the solution energies, are unchecked. A search with twice the effort, from another seed, found a lower form, by over 0.05 eV a cell, in 3 of 35 of the dopants' depths that keep their phase. The largest gain was 1.05 eV a cell, or 70% of their mean solution energy."], "members": [{"member": "1 Sr for Hf and 1 O vacancy", "r²SCAN+rVV10": 1.658, "r²SCAN": 1.604, "PBEsol": 1.49, "LDA": 1.521, "one-shot HSE06": 1.56}, {"member": "2 Gd for Hf and 1 O vacancy", "r²SCAN+rVV10": 0.728, "r²SCAN": 0.753, "PBEsol": 0.667, "LDA": 0.6, "one-shot HSE06": 0.729}, {"member": "2 La for Hf and 1 O vacancy", "note": "Its record lists doubts.", "r²SCAN+rVV10": 0.961, "r²SCAN": 0.994, "PBEsol": 0.859, "LDA": 0.775, "one-shot HSE06": 0.97}, {"member": "2 Y for Hf and 1 O vacancy", "r²SCAN+rVV10": 0.739, "r²SCAN": 0.724, "PBEsol": 0.659, "LDA": 0.649, "one-shot HSE06": 0.689}, {"member": "1 Ge for Hf", "note": "Its record lists doubts.", "r²SCAN+rVV10": 1.15, "r²SCAN": 1.124, "PBEsol": 1.008, "LDA": 1.061, "one-shot HSE06": 1.137}, {"member": "1 Si for Hf", "note": "Its record lists doubts.", "r²SCAN+rVV10": 2.087, "r²SCAN": 2.15, "PBEsol": 1.984, "LDA": 1.919, "one-shot HSE06": 2.241}, {"member": "1 Ti for Hf", "r²SCAN+rVV10": 0.346, "r²SCAN": 0.346, "PBEsol": 0.303, "LDA": 0.345, "one-shot HSE06": 0.412}], "agreement": {"margin": 0.03, "all methods": {"on_each_member's_sign": {"agree": 7, "disagree": 0}, "on_each_pair's_order": {"agree": 20, "disagree": 1}}, "r²SCAN against r²SCAN+rVV10": {"on_each_member's_sign": {"agree": 7, "disagree": 0}, "on_each_pair's_order": {"agree": 20, "disagree": 0, "too_close_to_tell": 1}, "mean_difference": 0.00371, "mean_absolute_difference_as_percent_of_the_mean_size": 2.8, "mean_absolute_difference_in_changes_between_members_as_percent_of_their_mean_size": 6.8}, "PBEsol against r²SCAN+rVV10": {"on_each_member's_sign": {"agree": 7, "disagree": 0}, "on_each_pair's_order": {"agree": 20, "disagree": 0, "too_close_to_tell": 1}, "mean_difference": -0.0999, "mean_absolute_difference_as_percent_of_the_mean_size": 9.1, "mean_absolute_difference_in_changes_between_members_as_percent_of_their_mean_size": 7.5}, "LDA against r²SCAN+rVV10": {"on_each_member's_sign": {"agree": 7, "disagree": 0}, "on_each_pair's_order": {"agree": 20, "disagree": 0, "too_close_to_tell": 1}, "mean_difference": -0.114, "mean_absolute_difference_as_percent_of_the_mean_size": 10.4, "mean_absolute_difference_in_changes_between_members_as_percent_of_their_mean_size": 10.1}, "one-shot HSE06 against r²SCAN+rVV10": {"on_each_member's_sign": {"agree": 7, "disagree": 0}, "on_each_pair's_order": {"agree": 20, "disagree": 0, "too_close_to_tell": 1}, "mean_difference": 0.00986, "mean_absolute_difference_as_percent_of_the_mean_size": 5.1, "mean_absolute_difference_in_changes_between_members_as_percent_of_their_mean_size": 13.5}}}, {"quantity": "the solution energy in the top layer, against the dopants' and the host's own compounds, in eV for each atom of the first-named dopant", "methods_and_checks": ["Single points, in VASP unless another code is named, on r²SCAN+rVV10 structures that the learned potential PET-MAD searched, at 0 K with static nuclei. One-shot HSE06 is HSE06's energy and levels on r²SCAN+rVV10's orbitals, without self-consistency. Each member is in the lowest form that was found to keep its phase and its dopants' depth, and their sites in those needn't be alike. r²SCAN+rVV10's segregation energies, against 4 estimated from annealed surfaces (Y in ZrO2 and Al2O3, Ca in MgO and Mg in Al2O3): 143% off on average (our mark is 50%), and 3 are too large in size; 4 of 4 have the right sign. This missed our marks. Their trends across dopants, and the solution energies, are unchecked. A search with twice the effort, from another seed, found a lower form, by over 0.05 eV a cell, in 3 of 35 of the dopants' depths that keep their phase. The largest gain was 1.05 eV a cell, or 70% of their mean solution energy."], "members": [{"member": "1 Sr for Hf and 1 O vacancy", "r²SCAN+rVV10": -0.573, "r²SCAN": -0.542, "PBEsol": -0.474, "LDA": -0.578, "one-shot HSE06": -0.513}, {"member": "2 Gd for Hf and 1 O vacancy", "r²SCAN+rVV10": -0.225, "r²SCAN": -0.181, "PBEsol": -0.199, "LDA": -0.284, "one-shot HSE06": -0.194}, {"member": "2 La for Hf and 1 O vacancy", "note": "Its record lists doubts.", "r²SCAN+rVV10": -0.174, "r²SCAN": -0.16, "PBEsol": -0.211, "LDA": -0.273, "one-shot HSE06": -0.215}, {"member": "2 Y for Hf and 1 O vacancy", "r²SCAN+rVV10": -0.188, "r²SCAN": -0.146, "PBEsol": -0.157, "LDA": -0.226, "one-shot HSE06": -0.153}, {"member": "1 Ge for Hf", "note": "Its record lists doubts.", "r²SCAN+rVV10": 0.483, "r²SCAN": 0.466, "PBEsol": 0.463, "LDA": 0.416, "one-shot HSE06": 0.463}, {"member": "1 Si for Hf", "note": "Its record lists doubts.", "r²SCAN+rVV10": 0.743, "r²SCAN": 0.897, "PBEsol": 0.642, "LDA": 0.348, "one-shot HSE06": 1.045}, {"member": "1 Ti for Hf", "r²SCAN+rVV10": 0.166, "r²SCAN": 0.179, "PBEsol": 0.148, "LDA": 0.191, "one-shot HSE06": 0.264}], "agreement": {"margin": 0.03, "all methods": {"on_each_member's_sign": {"agree": 7, "disagree": 0}, "on_each_pair's_order": {"agree": 18, "disagree": 1, "too_close_to_tell": 2}}, "r²SCAN against r²SCAN+rVV10": {"on_each_member's_sign": {"agree": 7, "disagree": 0}, "on_each_pair's_order": {"agree": 19, "disagree": 0, "too_close_to_tell": 2}, "mean_difference": 0.0401, "mean_absolute_difference_as_percent_of_the_mean_size": 12.3, "mean_absolute_difference_in_changes_between_members_as_percent_of_their_mean_size": 10.5}, "PBEsol against r²SCAN+rVV10": {"on_each_member's_sign": {"agree": 7, "disagree": 0}, "on_each_pair's_order": {"agree": 19, "disagree": 0, "too_close_to_tell": 2}, "mean_difference": -0.00286, "mean_absolute_difference_as_percent_of_the_mean_size": 13.0, "mean_absolute_difference_in_changes_between_members_as_percent_of_their_mean_size": 13.7}, "LDA against r²SCAN+rVV10": {"on_each_member's_sign": {"agree": 7, "disagree": 0}, "on_each_pair's_order": {"agree": 18, "disagree": 1, "too_close_to_tell": 2}, "mean_difference": -0.0911, "mean_absolute_difference_as_percent_of_the_mean_size": 27.0, "mean_absolute_difference_in_changes_between_members_as_percent_of_their_mean_size": 25.8}, "one-shot HSE06 against r²SCAN+rVV10": {"on_each_member's_sign": {"agree": 7, "disagree": 0}, "on_each_pair's_order": {"agree": 19, "disagree": 0, "too_close_to_tell": 2}, "mean_difference": 0.0664, "mean_absolute_difference_as_percent_of_the_mean_size": 23.0, "mean_absolute_difference_in_changes_between_members_as_percent_of_their_mean_size": 22.6}}}]}